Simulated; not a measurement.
{"formula": "Cu2CdSnTe3S", "space_group": "Cm", "property": "point defect", "of": {"defect": "Te on S's site"}, "method": {"name": "HSE06 supercell at one k-point, with the atoms held where r²SCAN+rVV10 left them after a search in PBEsol, and corrected for its size", "program": "VASP 6.6.1, with our DFT code for the band gap and the permittivities, and pydefect 0.10.1 for the correction"}, "notes": ["An electron that might trap itself beside it wasn't sought. Only the nearest neighbours are listed, so longer bonds may be left out.", "The remaining notes are on the crystal's structure and ground state.", "The ground state's two gaps alone don't show whether spin–orbit coupling has inverted the bands.", "r²SCAN+rVV10 puts Cu's and Ag's filled d levels too high, so such a compound's gap is typically 0.6 to 1.1 eV too narrow, and can close."], "caution": "Some of these results are doubtful; see the notes after them.", "structure": {"cell": {"a": 8.544, "b": 8.569, "c": 7.3, "beta": 125.2}, "sites": [["Cu", "4b", 0, 0.2241, 0], ["Cd", "2a", 0.4687, 0, 0.4588], ["Sn", "2a", 0.0053, 0, 0.4693], ["Te", "2a", 0.6062, 0, 0.1873], ["Te", "4b", 0.1336, 0.25, 0.763], ["S", "2a", 0.101, 0, 0.2046]], "relaxed_in": "r²SCAN+rVV10", "starting_structure": "a calculated one from the Open Quantum Materials Database"}, "values": {"host_band_gap_eV": 0.73, "stable_charges": [0], "transition_levels": []}, "ground_state": {"method": "r²SCAN+rVV10", "program": "our DFT code", "energy_above_hull_meV_per_atom": 32, "magnetic_order": "none"}, "notes_on_the_results": {"notes": ["Charges from +2 to −2 were calculated, in a supercell of 48 atoms whose images lie 11.3 Å apart. There, at one mean-value k-point, away from Γ, VASP relaxed 15 defect structures with PBEsol, and then, with r²SCAN+rVV10, the best at each charge that the defect held. A relaxation stops, often at its first step in the second functional, once it is predicted to gain under 4 meV more in the first or 8 meV in the second, and that gain is counted. One that runs out of steps may have up to 50 meV left. The size correction (after Kumagai and Oba) uses a static permittivity of 12.5 to 14.3 by axis, from our DFT code's perturbation theory with r²SCAN. That functional gives this crystal a direct gap of only 0.22 eV, so the permittivity is a rough one, from a coarse k-mesh that avoids the points of high symmetry.", "VASP then ran HSE06 on one of the defect's structures and on the perfect cell, with the atoms held. Those are the states that were stable in r²SCAN or might become so, and the hybrid hasn't tested any other charge. The valence-band top is the perfect cell's highest level, moved by r²SCAN's step from its k-point to the true top, and the gap of 0.7 eV is HSE06's by our DFT code. These values leave out spin–orbit coupling, which narrows the ground state's gap by 0.08 eV.", "The defect is neutral at every Fermi level, with no level found in the gap. No positive state was found to be stable in the gap. No negative state was found to be stable in the gap.", "Counting from the valence-band top, the study from r²SCAN+rVV10's energies, in the same gap, has no level in the gap.", "At a charge of 0, it has 2 Cu at 2.54 Å, 1 Sn at 2.76 Å and 1 Cd at 2.79 Å, where S had 2 Cu at 2.28 Å, 1 Sn at 2.49 Å and 1 Cd at 2.57 Å."], "on_the_method": {"known_error": "This sort of defect wasn't checked systematically, but donors' levels deeper than 0.1 eV were 0.3 eV from measured ones on average, and anion vacancies' 0.5 eV."}}, "run_times": {"this_property": ["Our DFT code, r²SCAN single point, 2 runs (8 atoms): 8 s (45 k-points) and 16 s (180 k-points) on 4 vCPUs (AMD EPYC).", "Our DFT code, r²SCAN single point with band energies (8 atoms, 5×5×5 k-mesh, bands at 172 k-points): 20 s on 16 vCPUs (AMD EPYC).", "Our DFT code, r²SCAN single point with band energies, 2 runs (8 atoms, 5×5×5 k-mesh): 13 s (bands at 10 k-points) and 15 s (bands at 15 k-points) on 4 vCPUs (AMD EPYC).", "Our DFT code, HSE06 single point with band energies, 2 runs (8 atoms, 75 k-points): 96 s (bands at 5 k-points) and 2.2 min (bands at 3 k-points) on 16 vCPUs.", "Our DFT code, HSE06 single point (8 atoms, 75 k-points): 1.9 min on 16 vCPUs (Intel Xeon).", "Our DFT code, r²SCAN single point with band energies (8 atoms, 100 k-points, bands at 4 k-points): 23 s on 4 vCPUs (Intel Xeon 6975P-C).", "Our DFT code, r²SCAN DFPT permittivity and Born charges with their ground state (8 atoms, 45 k-points): 7.6 min on 4 vCPUs (AMD EPYC 9R45).", "Our DFT code, r²SCAN DFPT Γ-point phonons with their ground state (8 atoms, 45 k-points): 41 min on 4 vCPUs (Intel Xeon 6975P-C).", "pydefect, finite-size charge corrections, 12 runs: 2 to 3 s each on 4 vCPUs (AMD EPYC), summing to 30 s.", "Its runs, timed or not, include those on the perfect crystal, and the semilocal search for the defect's structures."]}}